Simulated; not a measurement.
{"formula": "C4H14Cl2N2Pd", "space_group": "P2_1/c", "property": "refractive index and optical absorption", "method": {"name": "r²SCAN+rVV10 by independent particles, moved to HSE06's gap, without excitons, local fields, phonons or spin–orbit coupling", "program": "dft", "known_error": "In our tests on three crystals of molecules or rare-gas atoms the refractive index was 6 to 9% too high, partly because their relaxed cells are denser than the measured ones."}, "notes": ["If this gap lies between the filled and the empty d levels of Pd, excitations within that shell can absorb light far below it.", "The onsets rest on HSE06's gap, which is too narrow in such crystals, and leave out excitons, which lower a real edge and so take back much of that error, or reverse it. In our two tests, that gap lay 0.3 and 0.4 eV above the measured edge of absorption.", "The remaining notes are on the crystal's structure and ground state.", "In a crystal of molecules, the gap in r²SCAN+rVV10 was typically 35 to 45% narrower than by G₀W₀ in our tests."], "caution": "Some of these results are doubtful; see the notes after them.", "structure": {"cell": {"a": 7.579, "b": 5.966, "c": 10.022, "beta": 100.06}, "sites": [["N", "4e", 0.1938, 0.209, 0.1013], ["H", "4e", 0.1344, 0.2161, 0.6741], ["H", "4e", 0.1352, 0.0274, 0.4598], ["H", "4e", 0.301, 0.5445, 0.7368], ["H", "4e", 0.3325, -0.0113, 0.5824], ["H", "4e", 0.3295, 0.1854, 0.4476], ["H", "4e", 0.4119, 0.5046, 0.5957], ["H", "4e", 0.4455, 0.1916, 0.2308], ["Pd", "2a", 0, 0, 0], ["C", "4e", 0.2513, 0.1116, 0.5176], ["C", "4e", 0.3478, 0.0794, 0.1711], ["Cl", "4e", 0.1716, 0.5846, 0.3365]], "relaxed_in": "r²SCAN+rVV10", "starting_structure": "a measured one from the Crystallography Open Database"}, "values": {"refractive_index_at_long_wavelengths": 1.7, "electronic_permittivity": 2.87, "refractive_index_at_589_nm": 1.72, "refractive_index_at_589_nm_by_polarisation": {"along b": 1.68, "at 47° from c": 1.71, "at 37° from a": 1.78}, "birefringence_at_long_wavelengths": 0.083, "birefringence_at_589_nm": 0.092, "abbe_number": 35, "onset_of_direct_absorption_at_1_per_μm_eV": 4.2, "onset_above_band_gap_eV": 0.02, "onset_of_direct_absorption_at_10_per_μm_eV": 5.5, "direct_absorption_at_589_nm_per_μm": 0, "efficiency_of_an_ideal_solar_cell_0.5_μm_thick_by_direct_absorption_percent": 0.0}, "ground_state": {"method": "r²SCAN+rVV10", "program": "dft", "energy_above_hull_meV_per_atom": 141, "magnetic_order": "none"}, "notes_on_the_results": {"notes": ["Every transition is moved up by 1.43 eV, which makes the least direct gap 4.18 eV, as in HSE06. That is also its band gap.", "The transition across r²SCAN+rVV10's least direct gap, at Γ, is forbidden or nearly so: its Kane energy 2|p|²/m is under 0.01 eV. The first transition at that point whose mean Kane energy is 1 eV or more lies 1.82 eV higher.", "Some polarisation reaches 1 per μm at 4.19 eV, and each has done so by 5.10 eV. But they don't all reach it at once until 5.53 eV.", "Up to 11 eV, the mean ε₂, smoothed by 0.1 eV, has peaks of 1.9 at 5.6 eV, 5.8 at 6.4 eV and 2.1 at 8.2 eV.", "Spin–orbit coupling, which is left out, narrows the band gap by 0.10 eV, and may move the onsets by as much.", "The remaining notes are on the crystal's structure and ground state.", "Its volume ends 7% smaller than in the measured structure from which it began. The calculation leaves out thermal and zero-point expansion."]}, "run_times": {"this_property": ["HSE06 single point with band energies (46 atoms, 24 k-points, bands at 6 k-points): 35 s on 16 vCPUs (AMD EPYC).", "r²SCAN+rVV10 single point with independent-particle optics (46 atoms, 40 k-points, 20-point k-mesh for the optics, 192 bands, k·p interpolation between the k-points): 19 s on 16 vCPUs (AMD EPYC).", "r²SCAN+rVV10 single point with independent-particle optics (46 atoms, 40 k-points, 1 k-point for the optics, 74 empty bands): 21 s on 16 vCPUs (AMD EPYC).", "Together these used 20 vCPU-minutes."]}}